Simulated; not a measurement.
{"formula": "BaAgTeF", "space_group": "P4/nmm", "property": "refractive index and optical absorption", "method": {"name": "r²SCAN+rVV10 by independent particles, moved to HSE06's gap, without excitons, local fields, phonons or spin–orbit coupling", "program": "dft", "known_error": "In our tests on 54 crystals with direct gaps over 1.2 eV, it missed the refractive index measured below the gap by 3% on average, while Abbe numbers were about a quarter too high, and absorption near the edge was often only half the measured."}, "notes": ["If p, d or f levels of Te form a band edge, spin–orbit coupling mixes them, which can shrink the spread between polarisations.", "The onsets share the error of HSE06's gap. In our tests on 80 compounds of Cu or Ag, HSE06 missed the measured gap by 0.35 eV on average, and was usually too narrow.", "The remaining notes are on the crystal's structure and ground state.", "r²SCAN+rVV10 puts Cu's and Ag's filled d levels too high, so such a compound's gap is typically 0.6 to 1.1 eV too narrow, and can close.", "With spin–orbit coupling a gap in r²SCAN+rVV10 is usually too narrow, so it needn't be nearer the real one than the gap without."], "caution": "Some of these results are doubtful; see the notes after them.", "structure": {"origin_choice": 2, "cell": {"a": 4.529, "c": 9.545}, "sites": [["Ag", "2a", 0.75, 0.25, 0], ["Ba", "2c", 0.25, 0.25, 0.3538], ["Te", "2c", 0.25, 0.25, 0.8129], ["F", "2b", 0.75, 0.25, 0.5]], "relaxed_in": "r²SCAN+rVV10", "starting_structure": "a calculated one from the Materials Project"}, "values": {"refractive_index_at_long_wavelengths": 2.45, "electronic_permittivity": 6.0, "refractive_index_at_589_nm": 2.65, "refractive_index_at_589_nm_by_polarisation": {"across c": 2.69, "along c": 2.57}, "birefringence_at_long_wavelengths": 0.068, "birefringence_at_589_nm": 0.116, "abbe_number": null, "onset_of_direct_absorption_at_1_per_μm_eV": 2.57, "onset_above_band_gap_eV": 0.05, "onset_of_direct_absorption_at_10_per_μm_eV": 3.38, "direct_absorption_at_589_nm_per_μm": 0, "efficiency_of_an_ideal_solar_cell_0.5_μm_thick_by_direct_absorption_percent": 10.6}, "ground_state": {"method": "r²SCAN+rVV10", "program": "dft", "energy_above_hull_meV_per_atom": 0, "magnetic_order": "none"}, "notes_on_the_results": {"notes": ["Every transition is moved up by 0.43 eV, which makes the least direct gap 2.52 eV, as in HSE06. That is also its band gap.", "The transition across r²SCAN+rVV10's least direct gap, at Γ, is allowed: its Kane energy 2|p|²/m is 3.2 eV, as a mean over polarisations (4.7 across c and 0.00 along c). That is summed over the 2 transitions within about 0.03 eV of the lowest.", "Some polarisation reaches 1 per μm at 2.55 eV, and at 3.39 eV all of them do, a spread of 0.85 eV. By axis, it is first reached at 2.55 eV across c and 3.39 eV along c.", "Up to 10 eV, the mean ε₂, smoothed, has peaks of 12 at 4.6 eV and 4.7 at 7.8 eV.", "The mean index rises by 0.2331 from 656 to 486 nm, for an Abbe number of 7.1, which doesn't count, since the crystal absorbs at or near those wavelengths.", "Sunlight (AM1.5G) offers 6.0 mA/cm² above the band gap of 2.52 eV, of which a film 500 nm thick on a mirror, with no reflection at its front, absorbs 5.2. With only the radiative loss of a perfect absorber with that gap, a film's efficiency would be 10.6%.", "Spin–orbit coupling, which is left out, narrows the least direct gap by 0.25 eV, and may move the onsets by as much."]}, "run_times": {"this_property": ["HSE06 single point with band energies (8 atoms, 75 k-points, bands at 2 k-points): 53 s on 16 vCPUs (Intel Xeon).", "r²SCAN+rVV10 single point with independent-particle optics, 2 runs (8 atoms, 72 k-points): 22 s (1 k-point for the optics, 25 empty bands) and 2.9 min (47 empty bands) on 4 vCPUs (Intel Xeon).", "Together these used 27 vCPU-minutes."]}}